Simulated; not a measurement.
{"formula": "RbI", "space_group": "Fm-3m", "property": "the band gap in LAK, TASK, mTASK or HLE17, semilocal stand-ins for a hybrid", "method": {"name": "a meta-GGA made for gaps, starting from the crystal as relaxed in r²SCAN+rVV10", "program": "VASP 6.6.1", "settings": {"functional": "mTASK"}, "run_in": "mTASK", "in_general": "Each meta-GGA is self-consistent on the ground state's structure and magnetic order, without spin–orbit coupling. In our tests against measured gaps, mean errors for s–p semiconductors and wide-gap insulators were: TASK +0.1 and −0.5 eV, mTASK +0.4 and +0.5, LAK −0.2 and −2.4, HLE17 −0.3 and −1.7, and r²SCAN −0.6 and −2.5. All were low for oxides with empty d shells, and TASK averaged −0.7 in oxides and fluorides. VASP gives the levels, and our own scripts find the band edges. Any check in GPAW calls Libxc through a wrapper of our own for LAK and HLE17, and makes some of its PAW files afresh."}, "values": {"band_gap_in_mTASK_in_eV": 8.03, "excess_of_the_least_direct_gap_over_the_band_gap_in_mTASK_in_eV": 0.19}, "structure": {"cell": {"a": 7.303}, "sites": [["Rb", "4a", 0, 0, 0], ["I", "4b", 0.5, 0.5, 0.5]], "relaxed_in": "r²SCAN+rVV10", "starting_structure": "a measured one from the Crystallography Open Database"}, "notes_on_the_results": {"notes": ["Band gap in mTASK, by VASP, on the structure that r²SCAN+rVV10 gave: 8.03 eV, indirect, from Γ to X. The least direct gap is 8.22 eV, at X.", "Band gap in r²SCAN+rVV10 itself, by our DFT code in the ground state: 4.43 eV, direct, at Γ."]}, "run_times": {"this_calculation": ["VASP, mTASK ground state and band-edge search (2 atoms, 5×5×5 k-mesh): 31 s on 16 vCPUs (AMD EPYC)."]}}